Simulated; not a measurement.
{"formula": "SnBiSb2", "space_group": "R-3m", "property": "relaxed structure and formation energy", "method": {"name": "r²SCAN+rVV10", "program": "our DFT code"}, "notes": ["A learned potential took the relaxation's first steps, and DFT finished it. No distortion of lower symmetry was looked for, except any that an order of spins or orbitals brings, so the crystal may be unstable against one.", "The values with spin–orbit coupling rest on a further run, with no atom moved. All the others leave it out. In our tests on six compounds, our DFT code and VASP differed by 0.01 eV per atom on average in the coupling's effect on the formation energy.", "The hull is built from a list of measured and predicted phases of these elements, in the same method. Most of those were relaxed by a learned potential and then loosely by DFT, which in a few left the potential's cell as it was.", "Without spin–orbit coupling, which lowers free atoms of Tl, Pb, Bi and Po, the cohesive energy is too high.", "The states at the Fermi level are averaged over about 0.1 eV.", "Our list of phases has no other structure of this formula, so none was compared."], "values": {"formation_energy_eV_per_atom": 0.019, "energy_above_hull_meV_per_atom": null, "cohesive_energy_eV_per_atom": 2.88, "band_gap_eV": 0.0, "states_at_fermi_level_per_eV_per_atom": 0.5, "unenhanced_sommerfeld_coefficient_mJ_per_K2_per_mol_of_atoms": 1.18, "density_g_per_cm3": 7.92, "volume_Å3_per_atom": 29.93, "magnetic_order": "none", "formation_energy_with_spin_orbit_eV_per_atom": 0.036, "band_gap_with_spin_orbit_eV": 0.0, "states_at_fermi_level_with_spin_orbit_per_eV_per_atom": 0.57, "dimensions_of_bonding": 3, "is_polar": false, "nearest_neighbours_Å": {"Sn–Sb": 3.06, "Bi–Sb": 3.15}, "neighbours": {"Sn": "6 Sb at 3.06 Å [octahedron]", "Bi": "6 Sb at 3.15 Å [octahedron]", "Sb": "3 Sn at 3.06 Å and 3 Bi at 3.15 Å"}, "lowest_mixture_of_other_formulas": null, "energy_above_that_mixture_meV_per_atom": null}, "structure": {"cell": {"a": 4.387, "c": 21.551}, "sites": [["Sn", "3a", 0, 0, 0], ["Bi", "3b", 0, 0, 0.5], ["Sb", "6c", 0, 0, 0.2538]], "relaxed_in": "r²SCAN+rVV10", "before_relaxation": {"source": "a calculated one from the Alexandria database", "space_group": "R-3m", "cell": {"a": 4.43, "c": 21.984}, "sites": [["Sn", "3a", 0, 0, 0], ["Bi", "3b", 0, 0, 0.5], ["Sb", "6c", 0, 0, 0.2532]]}}, "notes_on_the_results": {"notes": ["The formation energy is relative to grey Sn, rhombohedral Bi and rhombohedral Sb.", "No moments survive from a start with parallel spins."], "on_the_method": {"known_error": "On compounds with a large volume per atom in our tests, it missed measured formation enthalpies by 0.06 eV per atom and volumes by 1.7% on average. Its competing phases and elements may have used any of our builds. Put on one zero, their energies agreed within 0.13 meV per atom in nine of ten, but about one magnetic run in fifty ended in another state."}}, "run_times": {"relaxation_and_ground_state": ["The learned potential PET-MAD, first guess at the structure, which DFT may not use (4 atoms): 10 s on 4 vCPUs (AMD EPYC).", "Our DFT code, r²SCAN+rVV10 single point, 3 runs (4 atoms): from 5 s (256 k-points, light settings) to 8 s (256 k-points, spin-polarised, light settings) on 4 vCPUs (Intel Xeon), summing to 21 s.", "Our DFT code, r²SCAN+rVV10 relaxation (4 atoms, 338 k-points, 4 steps): 13 s on 4 vCPUs (Intel Xeon).", "Our DFT code, r²SCAN+rVV10 relaxation (4 atoms, 2,048 k-points, 5 steps): 14 s on 16 vCPUs (AMD EPYC).", "Our DFT code, r²SCAN+rVV10 single point with band energies (4 atoms, 392 k-points, bands at 180 k-points): 15 s on 4 vCPUs (AMD EPYC).", "Our DFT code, r²SCAN+rVV10 single point with density of states (4 atoms, 1,323 k-points): 10 s on 16 vCPUs (AMD EPYC).", "Our DFT code, r²SCAN+rVV10+SOC single point with density of states (4 atoms, 1,323 k-points): 20 s on 16 vCPUs (AMD EPYC).", "Together these used 16 vCPU-minutes."]}}